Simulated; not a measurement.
{"formula": "C10H6Cl4CuF2N2", "space_group": "P-1", "property": "refractive index and optical absorption", "method": {"name": "r²SCAN+rVV10 by independent particles, moved to HSE06's gap, without excitons, local fields, phonons or spin–orbit coupling", "program": "dft", "known_error": "We have no test on magnets, and in our tests on 54 other crystals with direct gaps over 1.2 eV, it missed the refractive index measured below the gap by 3% on average."}, "notes": ["The onsets share the error of HSE06's gap. In our tests on 44 magnetic insulators of 3d metals, HSE06 missed the measured gap, mostly an edge of absorption, by 0.7 eV on average, and was usually too wide.", "Coordinates of k are in the reciprocal axes of the conventional cell.", "The remaining notes are on the crystal's structure and ground state.", "r²SCAN binds monovalent Cu in halides too weakly against divalent Cu and the metal, by 0.3 to 0.5 eV for each Cu atom in our tests against measurement. So it makes the real CuCl, CuBr and CuI unstable, and halides with less Cu too stable.", "Without a U, the gap in r²SCAN+rVV10 of a compound with moments on an open d shell can be several times too narrow.", "r²SCAN+rVV10 can choose the wrong magnetic order, or give one to a crystal that really has none."], "caution": "Some of these results are doubtful; see the notes after them.", "values": {"refractive_index_at_long_wavelengths": 1.74, "electronic_permittivity": 3.02, "refractive_index_at_589_nm": 1.77, "refractive_index_at_589_nm_by_polarisation": {"at 40° from a": 1.62, "at 47° from c": 1.83, "at 41° from b": 1.87}, "birefringence_at_long_wavelengths": 0.239, "birefringence_at_589_nm": 0.25, "abbe_number": 29, "onset_of_direct_absorption_at_1_per_μm_eV": 3.41, "onset_above_band_gap_eV": 0.01, "onset_of_direct_absorption_at_10_per_μm_eV": 4.9, "direct_absorption_at_589_nm_per_μm": 0, "efficiency_of_an_ideal_solar_cell_0.5_μm_thick_by_direct_absorption_percent": 0.6}, "structure": {"cell": {"a": 7.299, "b": 8.711, "c": 10.383, "alpha": 86.92, "beta": 84.3, "gamma": 82.22}, "sites": [["Cu", "2i", 0.1278, 0.3825, 0.1191], ["C", "2i", -0.0078, 0.3497, 0.7242], ["C", "2i", 0.089, 0.2588, 0.6288], ["C", "2i", 0.1356, 0.5581, 0.642], ["C", "2i", 0.2136, 0.318, 0.5367], ["C", "2i", 0.2365, 0.4723, 0.5433], ["C", "2i", 0.2524, 0.0918, 0.9902], ["C", "2i", 0.3331, 0.988, 0.8975], ["C", "2i", 0.3822, 0.2964, 0.8855], ["C", "2i", 0.4434, 0.0435, 0.7941], ["C", "2i", 0.4689, 0.1982, 0.7914], ["N", "2i", 0.018, 0.4985, 0.7315], ["N", "2i", 0.2708, 0.2421, 0.9833], ["H", "2i", 0.1052, 0.6955, 0.2029], ["H", "2i", 0.2869, 0.249, 0.4593], ["H", "2i", 0.3272, 0.5264, 0.4711], ["H", "2i", 0.3116, 0.8671, 0.9072], ["H", "2i", 0.4001, 0.4181, 0.8831], ["H", "2i", 0.4876, 0.0336, 0.2793], ["Cl", "2i", 0.127, 0.0262, 0.1263], ["Cl", "2i", 0.1474, 0.6336, 0.9697], ["Cl", "2i", 0.1536, 0.7524, 0.6454], ["Cl", "2i", 0.3876, 0.3637, 0.2234], ["F", "2i", 0.0599, 0.1103, 0.6263], ["F", "2i", 0.4191, 0.7455, 0.3047]], "relaxed_in": "r²SCAN+rVV10", "starting_structure": "a measured one from the Crystallography Open Database"}, "ground_state": {"method": "r²SCAN+rVV10", "program": "dft", "energy_above_hull_meV_per_atom": 272, "magnetic_order": "antiferromagnetic"}, "notes_on_the_results": {"notes": ["Every transition is moved up by 1.86 eV, which makes the least direct gap 3.41 eV, as in HSE06. That is also its band gap, to within 0.02 eV.", "The transition across r²SCAN+rVV10's least direct gap, at the zone-boundary point k = (0.5, 0.5, 0), is forbidden or nearly so: its Kane energy 2|p|²/m is under 0.01 eV. No transition at that point up to 3.0 eV higher has a mean Kane energy of 1 eV.", "The polarisations' onsets lie close together: their spread, from where one reaches 1 per μm to where all do, is 0.02 eV.", "Up to 10 eV, the mean ε₂, smoothed by 0.1 eV, has peaks of 1.1 at 4.9 eV, 2.6 at 6.3 eV, 5.2 at 6.9 eV and 1.6 at 7.9 eV.", "The shift exceeds the gap that it corrects, so the strength of the absorption near the edge is uncertain. Where that absorption is strong, the index is uncertain too, even at long wavelengths. In a magnet one shift for all transitions is crude, and those within an ion's own shell, which colour many such crystals, are missing. Local fields, which are strong in a molecule or a molecular ion, would lower the index most along its bonds, and can halve the birefringence."]}, "run_times": {"this_property": ["HSE06 single point with band energies (50 atoms, 12 k-points, bands at 6 k-points, spin-polarised): 76 s on 32 vCPUs (AMD EPYC).", "r²SCAN+rVV10 single point with independent-particle optics (50 atoms, 60 k-points, 259 bands, k·p interpolation between the k-points, spin-polarised): 3.5 min on 16 vCPUs (AMD EPYC).", "r²SCAN+rVV10 single point with independent-particle optics (50 atoms, 60 k-points, 1 k-point for the optics, 69 empty bands, spin-polarised): 4.0 min on 16 vCPUs (Intel Xeon).", "Together these used 2.7 vCPU-hours."]}}